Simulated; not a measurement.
{"formula": "ThNF", "space_group": "R-3m", "property": "Seebeck coefficient against doping and temperature", "of": {"carriers": "electrons"}, "method": {"name": "Boltzmann equation at a constant relaxation time, on r²SCAN's bands with spin–orbit coupling", "program": "The DFT code and BoltzTraP2 26.3.1", "known_error": "In our only tests with gaps over 1 eV in r²SCAN, on three oxides and TiCoSb, whose gaps reach 2.2 eV, it fell short of all 14 measured coefficients, typically by a third."}, "notes": ["BoltzTraP2 interpolated the bands from 118 k-points that symmetry leaves distinct, and misses further points near the edges by about 1 meV.", "Each mass is that of one parabolic band with as many electrons and the same conductivity or Seebeck coefficient.", "While one sign of carrier conducts, the coefficient depends on how the relaxation time changes with energy, and not on its length. The second set of values has scattering in proportion to the density of states, which in doped crystals missed measurements by more, nearly always falling short, and sometimes had the wrong sign.", "The highest power factor is sought among the dopings of 10¹⁷ to 10²¹ per cm³ that give the coefficient the carriers' own sign, and leave the Fermi level within 0.5 eV of the gap.", "Doping only moves the Fermi level in the static crystal's bands, which is crude at 10²¹ per cm³. Phonon drag and polarons are left out, and whether the crystal can be so doped or so heated isn't calculated.", "The remaining notes are on the crystal's structure and ground state.", "The gap in r²SCAN is typically 20 to 30% too narrow, by our tests."], "caution": "Some of these results are doubtful; see the notes after them.", "structure": {"cell": {"a": 4.008, "c": 20.323}, "sites": [["Th", "6c", 0, 0, 0.2387], ["N", "6c", 0, 0, 0.1223], ["F", "6c", 0, 0, 0.3681]], "relaxed_in": "r²SCAN", "starting_structure": "a calculated one from the Materials Project"}, "values": {"net_doping_per_cm3": [1e+18, 1e+19, 1e+20, 1e+21], "seebeck_coefficient_microvolt_per_K": {"300 K": [-649, -450, -252, -71], "600 K": [-711, -513, -315, -123], "900 K": [-748, -550, -352, -158]}, "seebeck_coefficient_with_scattering_by_density_of_states_microvolt_per_K": {"300 K": [-638, -440, -242, -56], "600 K": [-691, -492, -294, -95], "900 K": [-720, -521, -322, -122]}, "seebeck_coefficient_by_axis_microvolt_per_K": {"a": {"300 K": [-649, -450, -252, -71], "600 K": [-710, -512, -314, -122], "900 K": [-747, -548, -350, -155]}, "c": {"300 K": [-712, -516, -329, -262], "600 K": [-954, -757, -558, -336], "900 K": [-985, -786, -586, -367]}}, "conductivity_over_relaxation_time_1e18_per_ohm_m_s": {"300 K": [0.022, 0.22, 2.2, 20], "600 K": [0.02, 0.2, 2.0, 19], "900 K": [0.018, 0.18, 1.8, 16]}, "conductivity_over_relaxation_time_by_axis_1e18_per_ohm_m_s": {"a": {"300 K": [0.034, 0.34, 3.3, 30], "600 K": [0.031, 0.31, 3.0, 28], "900 K": [0.027, 0.27, 2.6, 24]}, "c": {"300 K": [3.8e-05, 0.00038, 0.0038, 0.076], "600 K": [0.00014, 0.0014, 0.015, 0.28], "900 K": [0.00039, 0.0039, 0.041, 0.57]}}, "fermi_level_above_the_conduction_band_bottom_eV": {"300 K": [-0.14, -0.08, -0.02, 0.09], "600 K": [-0.33, -0.21, -0.08, 0.08], "900 K": [-0.53, -0.35, -0.17, 0.04]}, "conductivity_mass_in_electron_masses": {"300 K": [1.3, 1.3, 1.3, 1.4], "600 K": [1.4, 1.4, 1.4, 1.5], "900 K": [1.6, 1.6, 1.6, 1.7]}, "seebeck_mass_in_electron_masses": {"300 K": [3.3, 3.3, 3.2, 2.4], "600 K": [2.7, 2.7, 2.7, 2.3], "900 K": [2.4, 2.4, 2.4, 2.2]}, "highest_power_factor_over_relaxation_time_1e10_W_per_m_K2_s": {"300 K": 17, "600 K": 31, "900 K": 41}, "doping_at_that_power_factor_per_cm3": {"300 K": 3e+20, "600 K": 5e+20, "900 K": 8e+20}, "seebeck_coefficient_at_that_power_factor_microvolt_per_K": {"300 K": -171, "600 K": -172, "900 K": -180}, "gap_of_these_bands_eV": 2.56}, "ground_state": {"method": "r²SCAN", "program": "dft", "energy_above_hull_meV_per_atom": 0, "magnetic_order": "none"}, "notes_on_the_results": {"notes": ["The bands have a gap of 2.56 eV, against a gap of 2.58 eV without spin–orbit coupling. r²SCAN puts empty f bands too low and filled ones too high, so these results would be unreliable if the narrow f bands of Th lay near a band edge, which this calculation doesn't tell.", "Within 0.3 eV of their bottom, the conduction bands have minima at a point near k = (0.33, 0.33, 0) (2 valleys) and at Γ (one valley, 0.14 eV higher). Here k is in the reciprocal axes of the conventional cell. Valleys with a barrier of under 15 meV between them count as one.", "The values without an axis are for grains of all orientations side by side. It can conduct under 5% as well along c as it does at best, so the coefficient there is of little use."]}, "run_times": {"this_property": ["r²SCAN+SOC single point with band energies, 2 runs (6 atoms, 108 k-points): 7 s (bands at 84 k-points) and 8 s (bands at 58 k-points) on 16 vCPUs (AMD EPYC).", "BoltzTraP2, band interpolation and Boltzmann transport (6 atoms, 5 bands, 118 irreducible k-points): 5 s on 4 vCPUs (AMD EPYC).", "BoltzTraP2, band interpolation and search for valleys (6 atoms, 5 bands, 118 irreducible k-points): 3 s on 4 vCPUs (AMD EPYC).", "Together these used 4.5 vCPU-minutes."]}}